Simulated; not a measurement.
{"formula": "Rb3Ca2PbF9", "space_group": "P-3m1", "property": "Bader charges", "method": {"name": "r²SCAN, with Bader's analysis of the density", "program": "our DFT code", "known_error": "In our tests on over 100 crystals, our DFT code's and VASP's mean charges of an element differed by 0.01 e in the median, and by about 0.3 e at most, in perchlorates, where our DFT code's match a calculation with all the electrons."}, "notes": ["A Bader charge is not an oxidation state: in a salt it's usually smaller, and in an alloy it also counts how the atoms share the space.", "Our own script averages the atoms' charges, and gives any maximum of the density on a bond between two like atoms of a non-metal or metalloid to those atoms.", "The values leave out spin–orbit coupling.", "The remaining notes are on the crystal's structure and ground state.", "Without spin–orbit coupling, the gap in r²SCAN of a halide of Tl or Pb is typically about 10% too narrow.", "With spin–orbit coupling a gap in r²SCAN is usually too narrow, so it needn't be nearer the real one than the gap without."], "values": {"mean_charges_e": {"Rb": 0.91, "Ca": 1.66, "Pb": 1.58, "F": -0.85}, "mean_basin_volumes_Å3": {"Rb": 27.8, "Ca": 11.3, "Pb": 20.5, "F": 17.6}}, "structure": {"cell": {"a": 6.437, "c": 7.945}, "sites": [["Rb", "1a", 0, 0, 0], ["Rb", "2d", "1/3", "2/3", 0.3292], ["Ca", "2d", "1/3", "2/3", 0.8446], ["Pb", "1b", 0, 0, 0.5], ["F", "3e", 0.5, 0, 0], ["F", "6i", 0.1728, 0.8272, 0.6798]], "relaxed_in": "r²SCAN", "starting_structure": "a calculated one from the Alexandria database"}, "ground_state": {"method": "r²SCAN", "program": "our DFT code", "energy_above_hull_meV_per_atom": 28, "magnetic_order": "none"}, "run_times": {"this_property": ["Our DFT code, r²SCAN single point with Bader charges (15 atoms, 144 k-points): 15 s on 4 vCPUs (Intel Xeon)."]}}